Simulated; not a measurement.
{"material": "amorphous SiO₂/largely crystalline HfO₂ with an oxide layer of 75% Ti and 25% C", "family": "dipole layers between amorphous silica and largely crystalline hafnia", "design": {"dopant": "Ti", "codopant": "C", "share": 25}, "added_cations_1e14_per_cm2": {"C": 1.81, "Ti": 5.44}, "method": "Learned potentials made this structure. NEP89 quenched the two films, and PET-MAD relaxed them, and then, with every mass set to 25 u, melted the middle of the stack at 5000 K, held it at 3200 K for 4.5 ps, cooled it to 1400 K in 9 ps and then to 100 K, and relaxed it. r²SCAN at 500 eV (PAW, Γ point, dipole correction) then relaxed it for up to 12 steps, towards 0.12 eV/Å. Atoms tagged 0 stayed where the potentials put them, and those tagged 2 moved as one body. The undoped stacks' and crystalline oxides' values were calculated beforehand in the DFT code, with the same PAW files. A threshold shift is the vacuum step of a blank, which is the same stack with a layer of HfO₂, less this stack's. In trials with C alone, no chain of bonds joined the silica to the hafnia in 12 of 16 cells. The shift of such a cell is that of two separate faces with the oxide between them, and not of a bonded gate stack. About half of the carbon was free CO₂.", "check_against_measurements": "This method missed its check: for six elements, differences between mean shifts were 0.32 V off, where 0.25 was allowed and predicting no change gives 0.44. That supports a large change's direction, and not its size. The other quantities are unchecked. No measured shift was compared for C. Measured with Ti alone, in other stacks: about +0.25 V for 1 nm of its oxide (Maeng et al., Applied Physics Letters 96, 082905, 2010).", "limits": "There is no silicon channel, gate metal or fixed charge, and the layer was put at the interface by hand. The potentials have no explicit long-range electrostatics. PET-MAD's energies favour large dipoles more than r²SCAN's do, so it probably exaggerates differences between layers. The slab's free faces can set its gap. The melt's height is fixed by an assumed volume for each oxide, which the added thickness mostly repeats.", "note": "This is one small glass. Its step scatters from glass to glass by 0.6 to 1.2 V, depending on the layer, so only the mean of many is a prediction. A state's shares are as the DFT code divides it among the atoms, and another division would give other shares.", "zero_of_the_shifts": "The blank only adds HfO₂ to HfO₂, which should shift nothing, yet its vacuum step lies 0.26 ± 0.05 V from that of the stack with no layer, for an unknown cause. So the zero of these shifts is unsure by about that much, and those from the blank were mostly more negative than the measured ones. This layer's mean shift is negative from the blank and positive from the stack with no layer, so the calculation doesn't show which way it moves a threshold.", "threshold_shift_of_all_cells_V": {"mean": -0.143, "standard_error": 0.059, "cells": 124, "mean_from_the_stack_with_no_layer": 0.131}, "r2SCAN": {"vacuum_step_hafnia_less_silica_eV": -1.908, "slab_gap_eV": 3.42, "highest_filled_state_shares": {"O": 0.95, "Si": 0.0, "Hf": 0.04, "Ti": 0.0, "C": 0.0}, "lowest_empty_state_shares": {"O": 0.21, "Si": 0.01, "Hf": 0.03, "Ti": 0.74, "C": 0.0}, "threshold_shift_V": 0.316, "largest_force_left_eV_per_angstrom": 0.174, "dopants": {"C": {"effective_coordination_number": 2.44, "oxygen_bond_angstrom": 1.218, "share_of_its_oxygens_on_Si": 0.0, "share_of_its_oxygens_on_Hf": 0.6}, "Ti": {"effective_coordination_number": 4.24, "oxygen_bond_angstrom": 1.855, "share_of_its_oxygens_on_Si": 0.36, "share_of_its_oxygens_on_Hf": 0.5}}, "Si_O_Si_bridges": 43, "oxygens_on_one_Si": 10, "O_O_bonds": 0}, "structure_from_the_learned_potentials": {"cell_angstrom": [10.5, 10.5, 29.0], "elements": "O O O Si O Si O Si O O O Si Si O Si O Si O O Si O O O Si Si O O O Si Si O Si O Si O Si O Si O Si O O Si O Si O O O O Si O O O O O O O O O O Si O Si O Si O O O O O Si O O O O O Hf O Hf Hf Hf Hf O O O O Hf O O Hf O O Hf O O Hf O O Hf O O O Hf O O O O Hf O Hf Hf O O O Hf O Hf O Hf O Hf O O Hf O O O O O O O O O O Hf Hf O Hf O Hf O O Hf O O O O O O O O O O Ti O O C O O Ti Ti C O Ti Ti O O Ti", "tags": "000101100101110000010110110111000110101010011011010010101100001101010001111121112211212122222212221121112121221222111212111222212112112122122112111111111111111111111111", "positions_angstrom": [[5.747, 2.725, 7.473], [1.735, 3.892, 5.505], [0.318, 4.396, 7.651], [6.257, 3.084, 8.943], [6.294, 5.914, 7.334], [3.553, 3.878, 10.462], [10.405, 4.332, 10.298], [0.259, 4.372, 6.024], [9.318, 0.576, 5.243], [8.518, 6.196, 11.693], [5.131, 6.697, 5.238], [9.621, 6.182, 12.842], [0.927, 4.83, 9.113], [0.622, 2.436, 12.096], [8.843, 1.992, 5.903], [10.344, 5.91, 5.621], [7.461, 5.685, 8.436], [9.013, 8.357, 5.883], [1.593, 8.544, 7.607], [6.338, 9.6, 11.079], [6.5, 4.325, 5.282], [5.717, 9.16, 9.613], [0.414, 7.0, 12.343], [5.953, 2.95, 5.884], [1.584, 8.018, 9.174], [5.149, 10.246, 11.958], [3.918, 0.04, 8.47], [1.196, 6.433, 9.138], [4.427, 6.089, 12.356], [4.31, 8.976, 8.817], [9.634, 3.344, 5.413], [9.035, 6.769, 6.085], [1.346, 0.962, 8.276], [9.768, 8.381, 14.746], [9.38, 2.386, 15.664], [6.416, 5.857, 5.704], [5.98, 5.762, 12.02], [2.049, 9.017, 6.124], [6.933, 1.807, 9.628], [10.226, 0.905, 8.306], [7.012, 6.542, 9.7], [4.352, 7.884, 7.576], [3.193, 3.701, 6.233], [2.334, 4.065, 9.407], [7.068, 6.702, 11.296], [0.735, 9.336, 5.267], [8.014, 7.074, 17.73], [3.514, 5.221, 11.357], [9.304, 1.963, 7.472], [8.223, 1.413, 10.527], [8.743, 6.346, 7.658], [9.842, 10.011, 7.58], [4.212, 9.157, 14.52], [4.4, 3.028, 5.32], [2.255, 10.42, 12.07], [3.531, 5.275, 6.714], [5.003, 3.706, 9.748], [2.162, 0.009, 19.358], [7.236, 1.981, 5.568], [2.794, 10.474, 6.232], [9.833, 9.723, 5.979], [7.792, 6.409, 5.13], [10.011, 3.532, 11.671], [8.622, 2.678, 11.49], [3.943, 6.858, 6.34], [9.631, 1.031, 9.798], [7.516, 4.09, 8.752], [4.182, 7.656, 12.073], [2.828, 7.73, 5.527], [3.059, 2.506, 7.355], [2.815, 0.906, 7.585], [7.659, 0.051, 11.18], [1.334, 4.185, 16.154], [5.641, 7.742, 20.304], [4.065, 3.812, 16.069], [3.744, 8.263, 18.57], [0.481, 5.428, 23.44], [6.578, 5.558, 15.512], [7.423, 6.996, 19.726], [2.527, 2.588, 16.152], [2.232, 8.093, 22.335], [7.48, 5.429, 23.44], [9.617, 2.871, 19.722], [5.123, 9.045, 17.054], [7.482, 6.682, 21.856], [2.474, 9.886, 16.569], [9.23, 8.092, 22.338], [0.758, 5.067, 18.425], [7.479, 3.958, 22.052], [5.727, 2.842, 22.342], [0.48, 9.208, 22.052], [9.229, 4.281, 23.867], [7.482, 0.177, 23.446], [7.478, 1.431, 21.864], [7.433, 9.28, 18.975], [0.48, 0.176, 23.446], [5.735, 9.53, 23.868], [2.23, 4.279, 23.87], [1.047, 6.246, 16.656], [9.044, 9.099, 15.996], [7.483, 9.21, 22.049], [9.756, 5.39, 16.141], [0.599, 1.376, 19.595], [0.686, 7.827, 15.394], [5.725, 1.474, 23.818], [8.907, 5.405, 19.903], [2.228, 6.722, 23.808], [0.234, 6.459, 19.805], [5.73, 6.724, 23.81], [3.979, 5.429, 23.438], [7.603, 3.759, 19.498], [3.977, 3.956, 22.05], [9.228, 9.528, 23.87], [9.232, 1.472, 23.818], [10.199, 3.681, 17.496], [4.904, 0.427, 19.333], [3.974, 2.604, 19.476], [2.228, 1.469, 23.821], [9.201, 8.945, 18.021], [5.728, 4.283, 23.864], [4.606, 5.606, 15.748], [5.854, 2.785, 20.291], [5.088, 6.836, 17.626], [2.228, 2.839, 22.345], [0.48, 6.681, 21.855], [3.98, 6.682, 21.855], [2.233, 9.527, 23.865], [9.041, 6.987, 14.182], [9.233, 6.722, 23.812], [7.495, 1.614, 14.564], [3.819, 4.527, 19.067], [0.48, 1.429, 21.863], [6.322, 5.334, 19.514], [9.306, 7.937, 20.181], [9.228, 2.841, 22.344], [4.105, 6.386, 19.724], [3.977, 1.43, 21.863], [5.733, 8.093, 22.336], [7.459, 1.842, 18.613], [3.982, 0.176, 23.446], [3.985, 9.209, 22.052], [9.87, 0.011, 18.935], [6.811, 0.505, 19.752], [0.48, 3.956, 22.053], [2.168, 2.641, 20.268], [2.113, 8.528, 13.498], [10.028, 9.318, 13.424], [3.56, 1.711, 17.688], [2.208, 6.944, 20.137], [8.112, 4.147, 17.555], [6.9, 8.23, 11.737], [0.671, 8.761, 10.301], [2.453, 1.859, 14.32], [2.2, 1.698, 12.513], [3.106, 8.336, 9.707], [2.93, 6.864, 16.139], [8.427, 1.993, 15.11], [0.286, 7.565, 18.048], [4.118, 5.742, 13.887], [3.433, 10.293, 18.196], [2.656, 8.605, 15.315], [4.704, 8.086, 17.693], [0.904, 2.113, 17.668], [8.005, 5.718, 16.545], [0.802, 8.791, 12.187], [9.925, 4.577, 12.948], [3.342, 2.598, 11.434], [3.802, 9.27, 12.759]]}, "structure_after_r2SCAN": {"cell_angstrom": [10.5, 10.5, 29.0], "elements": "O O O Si O Si O Si O O O Si Si O Si O Si O O Si O O O Si Si O O O Si Si O Si O Si O Si O Si O Si O O Si O Si O O O O Si O O O O O O O O O O Si O Si O Si O O O O O Si O O O O O Hf O Hf Hf Hf Hf O O O O Hf O O Hf O O Hf O O Hf O O Hf O O O Hf O O O O Hf O Hf Hf O O O Hf O Hf O Hf O Hf O O Hf O O O O O O O O O O Hf Hf O Hf O Hf O O Hf O O O O O O O O O O Ti O O C O O Ti Ti C O Ti Ti O O Ti", "tags": "000101100101110000010110110111000110101010011011010010101100001101010001111121112211212122222212221121112121221222111212111222212112112122122112111111111111111111111111", "positions_angstrom": [[5.747, 2.725, 7.473], [1.735, 3.892, 5.505], [0.318, 4.396, 7.651], [6.292, 3.054, 8.933], [6.294, 5.914, 7.334], [3.582, 3.721, 10.423], [10.488, 4.162, 10.269], [0.259, 4.372, 6.024], [9.318, 0.576, 5.243], [8.63, 6.145, 11.562], [5.131, 6.697, 5.238], [9.715, 6.028, 12.728], [0.966, 4.78, 9.101], [0.701, 2.244, 12.098], [8.843, 1.992, 5.903], [10.344, 5.91, 5.621], [7.461, 5.685, 8.436], [9.013, 8.357, 5.883], [1.593, 8.544, 7.607], [6.329, 9.517, 11.105], [6.5, 4.325, 5.282], [5.688, 9.131, 9.641], [0.542, 6.845, 12.295], [5.953, 2.95, 5.884], [1.562, 7.982, 9.16], [5.134, 10.104, 12.023], [3.918, 0.04, 8.47], [1.201, 6.389, 9.141], [4.537, 5.876, 12.34], [4.29, 8.969, 8.819], [9.634, 3.344, 5.413], [9.035, 6.769, 6.085], [1.346, 0.962, 8.276], [9.876, 8.027, 14.744], [9.536, 1.58, 15.368], [6.416, 5.857, 5.704], [6.095, 5.639, 11.975], [2.049, 9.017, 6.124], [6.974, 1.772, 9.603], [10.226, 0.905, 8.306], [7.002, 6.557, 9.678], [4.352, 7.884, 7.576], [3.193, 3.701, 6.233], [2.406, 4.073, 9.374], [7.144, 6.639, 11.269], [0.735, 9.336, 5.267], [8.195, 6.351, 17.715], [3.573, 4.907, 11.507], [9.304, 1.963, 7.472], [8.227, 1.338, 10.525], [8.743, 6.346, 7.658], [9.842, 10.011, 7.58], [4.377, 8.604, 14.444], [4.4, 3.028, 5.32], [2.264, 10.152, 11.935], [3.531, 5.275, 6.714], [5.05, 3.66, 9.751], [2.274, -0.658, 19.26], [7.236, 1.981, 5.568], [2.794, 10.474, 6.232], [9.833, 9.723, 5.979], [7.792, 6.409, 5.13], [10.105, 3.355, 11.64], [8.674, 2.561, 11.513], [3.943, 6.858, 6.34], [9.633, 0.964, 9.797], [7.516, 4.09, 8.752], [4.167, 7.407, 11.966], [2.828, 7.73, 5.527], [3.059, 2.506, 7.355], [2.815, 0.906, 7.585], [7.63, -0.004, 11.188], [1.471, 3.534, 15.847], [5.808, 6.84, 20.267], [4.222, 3.297, 15.922], [3.904, 7.653, 18.579], [0.634, 4.475, 23.414], [6.704, 4.912, 15.529], [7.596, 6.1, 19.691], [2.784, 2.013, 16.0], [2.385, 7.14, 22.309], [7.633, 4.476, 23.414], [9.557, 1.871, 20.156], [5.208, 8.334, 16.938], [7.634, 5.728, 21.83], [2.622, 9.378, 16.459], [9.383, 7.139, 22.312], [0.836, 4.382, 18.182], [7.632, 3.004, 22.026], [5.88, 1.888, 22.316], [0.632, 8.254, 22.026], [9.382, 3.328, 23.841], [7.635, -0.776, 23.42], [7.631, 0.478, 21.838], [7.548, 8.541, 18.995], [0.633, -0.777, 23.42], [5.888, 8.576, 23.841], [2.383, 3.326, 23.843], [1.1, 5.711, 16.491], [9.186, 8.639, 16.065], [7.636, 8.257, 22.023], [9.814, 4.845, 15.914], [0.686, 0.689, 19.587], [0.787, 7.346, 15.311], [5.878, 0.52, 23.792], [9.129, 4.55, 19.85], [2.381, 5.768, 23.781], [0.379, 5.664, 19.715], [5.883, 5.771, 23.784], [4.132, 4.476, 23.412], [7.843, 2.885, 19.44], [4.13, 3.003, 22.024], [9.381, 8.575, 23.844], [9.385, 0.518, 23.792], [10.432, 3.007, 17.049], [5.03, -0.26, 19.205], [4.131, 1.935, 19.436], [2.38, 0.516, 23.794], [9.306, 8.241, 18.045], [5.88, 3.33, 23.838], [4.75, 5.121, 15.719], [6.04, 1.946, 20.24], [5.166, 6.161, 17.613], [2.381, 1.886, 22.319], [0.633, 5.727, 21.828], [4.133, 5.728, 21.828], [2.386, 8.574, 23.839], [9.103, 6.735, 14.079], [9.386, 5.769, 23.786], [7.59, 0.618, 14.544], [3.936, 3.854, 19.065], [0.633, 0.476, 21.837], [6.595, 4.46, 19.23], [9.454, 7.089, 20.136], [9.381, 1.888, 22.318], [4.181, 5.711, 19.69], [4.13, 0.477, 21.836], [5.886, 7.14, 22.31], [7.645, 1.037, 18.495], [4.135, -0.777, 23.419], [4.138, 8.256, 22.025], [10.05, -0.747, 18.96], [6.935, -0.219, 19.706], [0.633, 3.003, 22.026], [2.332, 1.85, 20.23], [2.158, 8.409, 13.524], [10.109, 9.089, 13.504], [3.702, 1.146, 17.616], [2.325, 6.287, 20.13], [8.443, 3.332, 17.469], [6.92, 8.15, 11.753], [0.606, 8.675, 10.288], [2.739, 1.373, 14.144], [2.289, 1.416, 12.358], [3.076, 8.326, 9.7], [3.001, 6.312, 16.121], [8.549, 1.084, 14.963], [0.423, 6.881, 17.99], [4.333, 5.586, 13.9], [3.549, 9.688, 18.127], [2.81, 8.09, 15.245], [4.807, 7.432, 17.662], [0.983, 1.492, 17.649], [8.123, 4.958, 16.581], [0.827, 8.659, 12.164], [10.011, 4.436, 12.864], [3.348, 2.32, 11.201], [3.856, 8.986, 12.751]]}, "run_times": ["melt and quench of 2 cells with the learned potential PET-MAD, 64 runs (168 atoms): 2,254 to 6,858 s each on 4 vCPUs (AMD EPYC, Intel Xeon).", "r²SCAN relaxation, 124 runs (168 atoms): 97 to 1,110 s each on 16 vCPUs (AMD EPYC, Intel Xeon).", "HSE06 single point, 4 runs (168 atoms): 434 to 783 s each on 16 vCPUs (AMD EPYC, Intel Xeon)."]}